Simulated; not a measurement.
{"formula": "TlUH2F8", "space_group": "P-1", "property": "relaxed structure and formation energy", "method": {"name": "r²SCAN+rVV10", "program": "dft", "known_error": "On compounds of Pa to Cm in our tests, with or without rVV10, it missed over 50 measured formation enthalpies by 0.07 to 0.08 eV per atom and 147 volumes by 2.2% on average. Its competing phases and elements may have used any of our builds. Put on one zero, their energies agreed within 0.13 meV per atom in nine of ten, but about one magnetic run in fifty ended in another state."}, "notes": ["DFT took every step of the relaxation. No distortion of lower symmetry was looked for, except any that an order of spins or orbitals brings, so the crystal may be unstable against one.", "The values with spin–orbit coupling rest on a further run, with no atom moved and the spins started along c. All the others leave it out. With Pa to Cm we haven't tested the coupling's effect on the formation energy against measurement, and it can differ much between functionals and between programs.", "The hull is built from a list of measured and predicted phases of these elements, in the same method. Most of those were relaxed by a learned potential and then loosely by DFT, which in a few left the potential's cell as it was.", "In our tests the cohesive energies of Th to Cm missed by up to 1 eV per atom.", "Without spin–orbit coupling, which lowers free atoms of Tl, Pb, Bi and Po, the cohesive energy is too high.", "A label such as F1 counts that element's sites, in the structure's order.", "The formation energy is relative to hcp Tl, α-U, H₂ molecules and F₂ molecules.", "Our list of phases has no other structure of this formula, so none was compared.", "A partly filled 5f shell has several states in r²SCAN, and a calculation can end in one that is up to 0.1 eV per atom above the lowest, with another gap and another ranking of the magnetic orders. In our tests against measurement, r²SCAN bound uranium's fluorides and chlorides too strongly, by 0.06 to 0.24 eV per atom, and most at its highest valences.", "The moments on uranium are the spins alone, without the orbital moment, which opposes the spin and is usually as large or larger. The real moments on uranium, and their order, may be quite different, or they may vanish.", "Uranium has no stable isotope, so this crystal is radioactive.", "With spin–orbit coupling a gap in r²SCAN+rVV10 is usually too narrow, so it needn't be nearer the real one than the gap without.", "r²SCAN+rVV10 can choose the wrong magnetic order, or give one to a crystal that really has none."], "caution": "Some of these results are doubtful; see the notes after them.", "structure": {"cell": {"a": 4.795, "b": 4.806, "c": 8.239, "alpha": 98.25, "beta": 89.16, "gamma": 108.85}, "sites": [["Tl", "1a", 0, 0, 0], ["U", "1b", 0, 0, 0.5], ["H", "2i", 0.4525, 0.6508, 0.1893], ["F", "2i", 0.2463, 0.1972, 0.3149], ["F", "2i", 0.2558, 0.7313, 0.4958], ["F", "2i", 0.2641, 0.2754, 0.7073], ["F", "2i", 0.309, 0.6347, 0.105]], "relaxed_in": "r²SCAN+rVV10", "before_relaxation": {"source": "a calculated one from the Alexandria database", "space_group": "P-1", "cell": {"a": 5.03, "b": 5.034, "c": 8.485, "alpha": 97.86, "beta": 93.14, "gamma": 108.42}, "sites": [["Tl", "1a", 0, 0, 0], ["U", "1b", 0, 0, 0.5], ["H", "2i", 0.4577, 0.6626, 0.1847], ["F", "2i", 0.2208, 0.1929, 0.3238], ["F", "2i", 0.2408, 0.7394, 0.494], ["F", "2i", 0.2801, 0.2651, 0.7044], ["F", "2i", 0.3081, 0.6326, 0.0982]]}}, "values": {"formation_energy_eV_per_atom": -2.796, "energy_above_hull_meV_per_atom": 19, "cohesive_energy_eV_per_atom": 4.47, "band_gap_eV": 1.99, "gap_is_direct": false, "least_direct_gap_eV": 2.0, "density_g_per_cm3": 5.57, "volume_Å3_per_atom": 14.81, "magnetic_order": "ferromagnetic", "kind_of_order_is_decided_in_this_method": false, "net_moment_μB_per_formula_unit": 1.0, "formation_energy_with_spin_orbit_eV_per_atom": -2.793, "band_gap_with_spin_orbit_eV": 1.7, "dimensions_of_bonding": 2, "is_polar": false, "nearest_neighbours_Å": {"H–F": 0.96, "U–F": 2.05, "Tl–F": 2.77}, "neighbours": {"Tl": "8 F at 2.77 to 2.99 Å [2 more F at 3.38 Å]", "U": "6 F (2 at 2.05, 2 at 2.06 and 2 at 2.15 Å) [UF₆ octahedron, angles 81 to 99°]", "H": "1 F at 0.96 Å, facing 1 F at 1.53 Å (F–H···F 165°)", "F1": "1 U at 2.06 Å and 1 Tl at 2.77 Å", "F2": "1 U at 2.05 Å", "F3": "1 H at 1.53 Å (bonded to another atom), 1 U at 2.15 Å and 1 Tl at 2.99 Å", "F4": "1 H at 0.96 Å and 2 Tl at 2.86 and 2.93 Å (Tl–F–Tl 112°)"}, "lowest_mixture_of_other_formulas": [{"formula": "TlUF6", "space_group": "R-3m", "share_of_atoms": 0.667, "formation_energy_eV_per_atom": -3.383, "structure_is_from": "our own calculations"}, {"formula": "HF", "space_group": "Cmc2_1", "share_of_atoms": 0.333, "formation_energy_eV_per_atom": -1.678, "structure_is_from": "our own calculations"}], "energy_above_that_mixture_meV_per_atom": 19}, "notes_on_the_results": {"notes": ["The lowest orders that were compared lie within 1 meV per magnetic atom of each other, so in this method the crystal would order only below about 10 K, if at all, unless other pairs of spins couple more strongly.", "Through its 8 F, Tl shares edges with 2 Tl and 2 U. Through its 6 F, U shares edges with 2 Tl.", "The strongest bonds, judged by their lengths, form layers, and the shortest contact between those is H–F at 1.53 Å. Between atoms other than H it is F–F at 2.47 Å.", "Started from a learned potential's guess instead, DFT relaxes the crystal into another form, which isn't clearly lower.", "The magnetic order is undecided, since the lowest states are too close to rank with confidence.", "The band gap is indirect, from the zone-boundary point k = (0.5, 0, −0.5) to Γ. Both edges of the gap belong to the majority spin. The least direct gap within one spin lies at Γ. r²SCAN puts the filled 5f levels of uranium too high and the empty ones too low, so the real gap may be much wider than r²SCAN's, as it was by 1.5 to 2 eV in our tests of three dioxides. Here k is in the reciprocal axes of the conventional cell."]}, "run_times": {"relaxation_and_ground_state": ["The learned potential PET-OMat, first guess at the structure, which DFT may not use (12 atoms): 11 s on 4 vCPUs (AMD EPYC).", "r²SCAN+rVV10 single point, 25 runs (spin-polarised): from 3 s (24 atoms, 20 k-points, light settings) to 18 s (12 atoms, 120 k-points, light settings) on 16 vCPUs, summing to 3.5 min.", "r²SCAN+rVV10 single point, 13 runs (12 atoms, light settings): from 8 s (36 k-points, spin-polarised) to 15 s (40 k-points, spin-polarised) on 4 vCPUs (Intel Xeon), summing to 2.5 min.", "r²SCAN+rVV10 relaxation, unconverged (12 atoms, 45 k-points, spin-polarised, 30 steps): 5.5 min on 16 vCPUs (Intel Xeon).", "r²SCAN+rVV10 relaxation, 11 runs (spin-polarised): from 13 s (12 atoms, 45 k-points, 2 steps) to 7.5 min (24 atoms, 24 k-points, 25 steps) on 16 vCPUs, summing to 19 min.", "r²SCAN+rVV10 single point with band energies, 3 runs (12 atoms, spin-polarised): from 4 s (40 k-points, bands at 19 k-points) to 29 s (224 k-points, bands at 60 k-points) on 16 vCPUs, summing to 48 s.", "r²SCAN+rVV10+SOC single point with band energies, 2 runs (12 atoms, 40 k-points): 7 s (bands at 19 k-points) and 14 s (with a search for the band edges over many further k-points) on 16 vCPUs.", "Together these used 8.0 vCPU-hours."]}}